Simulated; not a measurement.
{"formula": "KSm2Sb3Se8", "space_group": "Pnma", "property": "Bader charges", "method": {"name": "r²SCAN+rVV10, with Bader's analysis of the density", "program": "our DFT code", "known_error": "In our tests on ten compounds of lanthanides with 4f in the core, our DFT code's charge on the lanthanide was 0.03 to 0.08 e higher than VASP's, and no other element's differed by more."}, "notes": ["Sites are numbered by element in the order of the structure's list, and are given only where an element's atoms differ by 0.05 e or more.", "A Bader charge is not an oxidation state: in a salt it's usually smaller, and in an alloy it also counts how the atoms share the space.", "Our own script averages the atoms' charges, and gives any maximum of the density on a bond between two like atoms of a non-metal or metalloid to those atoms.", "The values leave out spin–orbit coupling.", "The remaining notes are on the crystal's structure and ground state.", "Sm is calculated as trivalent, with its 4f electrons held in the core, so their moment and levels are left out. Its PAW file is pslibrary's, regenerated with an added f projector that was set by agreement with VASP.", "Sm's empty 4f level may really lie below the conduction band, and narrow the gap.", "Without spin–orbit coupling, a narrow gap in r²SCAN+rVV10 of a compound of Sb, Te, Hg or Tl can be too wide as well as too narrow.", "The ground state's values with spin–orbit coupling are our DFT code's without it, plus the changes that VASP finds in r²SCAN, since our DFT code can't add it with our PAW files that hold 4f electrons in the core."], "values": {"mean_charges_e": {"K": 0.81, "Sm": 1.86, "Sb": 1.02, "Se": -0.95}, "charges_of_unlike_sites_e": {"Se1": -0.81, "Se2": -1.25, "Se3": -0.86, "Se4": -0.76, "Se5": -1.0, "Se6": -1.0, "Se7": -0.85, "Se8": -1.05}, "mean_basin_volumes_Å3": {"K": 20.3, "Sm": 18.4, "Sb": 23.3, "Se": 31.6}}, "structure": {"cell": {"a": 16.854, "b": 4.092, "c": 22.022}, "sites": [["K", "4c", 0.2016, 0.25, 0.2424], ["Sm", "4c", 0.0376, 0.25, 0.4095], ["Sm", "4c", 0.2917, 0.25, 0.0445], ["Sb", "4c", 0.0369, 0.25, 0.7428], ["Sb", "4c", 0.3544, 0.25, 0.3982], ["Sb", "4c", 0.4255, 0.25, 0.5849], ["Se", "4c", 0.0284, 0.25, 0.1701], ["Se", "4c", 0.0734, 0.25, 0.5427], ["Se", "4c", 0.1175, 0.25, 0.0005], ["Se", "4c", 0.1831, 0.25, 0.8219], ["Se", "4c", 0.211, 0.25, 0.446], ["Se", "4c", 0.2801, 0.25, 0.625], ["Se", "4c", 0.3949, 0.25, 0.1768], ["Se", "4c", 0.4061, 0.25, 0.8286]], "relaxed_in": "r²SCAN+rVV10", "starting_structure": "a calculated one from the Materials Project"}, "ground_state": {"method": "r²SCAN+rVV10", "program": "our DFT code", "energy_above_hull_meV_per_atom": 0, "magnetic_order_without_4f_moments": "none"}, "run_times": {"this_property": ["Our DFT code, r²SCAN+rVV10 single point with Bader charges (56 atoms, 28 k-points): 3.0 min on 16 vCPUs (Intel Xeon)."]}}